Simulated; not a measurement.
{"formula": "Sr3Ga2O6", "space_group": "I4/mmm", "property": "point defect", "of": {"defect": "interstitial Ga"}, "method": {"name": "HSE06 supercell at one k-point, with the atoms held where r²SCAN left them after a search in PBEsol, and corrected for its size", "program": "VASP 6.6.1, with our DFT code for the band gap and the permittivities, and pydefect 0.10.1 for the correction", "known_error": "This sort of defect wasn't checked systematically, but donors' levels deeper than 0.1 eV were 0.3 eV from measured ones on average, and anion vacancies' 0.5 eV."}, "notes": ["Charges from +3 to +1 were calculated, in a supercell of 99 atoms whose images lie 11.6 Å apart. There, at one mean-value k-point, away from Γ, VASP relaxed eight defect structures with PBEsol, and then, with r²SCAN, the best at each charge that the defect held. A relaxation stops, often at its first step in the second functional, once it is predicted to gain under 4 meV more in the first or 8 meV in the second, and that gain is counted. One that runs out of steps may have up to 50 meV left. The size correction (after Kumagai and Oba) uses a static permittivity of 11.2 to 17.3 by axis.", "Only its likeliest places were calculated, so a lower one may have been missed. Only the nearest neighbours are listed, so longer bonds may be left out.", "The remaining notes are on the crystal's structure and ground state.", "The gap in r²SCAN is typically 20 to 30% too narrow, by our tests."], "caution": "Some of these results are doubtful; see the notes after them.", "values": {"host_band_gap_eV": 2.85, "stable_charges": null, "transition_levels": [{"charges": "+3/+2", "above_valence_band_eV": 2.64, "below_conduction_band_eV": 0.21, "kind": "shallow donor"}, {"charges": "+2/+1", "above_valence_band_eV": 2.64, "below_conduction_band_eV": 0.2}, {"charges": "+1/0", "above_valence_band_eV": null, "below_conduction_band_eV": null}]}, "structure": {"cell": {"a": 3.851, "c": 20.169}, "sites": [["Sr", "2a", 0, 0, 0], ["Sr", "4e", 0, 0, 0.1816], ["Ga", "4e", 0, 0, 0.3962], ["O", "4e", 0, 0, 0.3037], ["O", "8g", 0, 0.5, 0.0845]], "relaxed_in": "r²SCAN", "starting_structure": "a calculated one from the Open Quantum Materials Database"}, "ground_state": {"method": "r²SCAN", "program": "our DFT code", "energy_above_hull_meV_per_atom": 16, "magnetic_order": "none"}, "notes_on_the_results": {"notes": ["VASP then ran HSE06 on three of the defect's structures and on the perfect cell, with the atoms held. Those are the states that were stable in r²SCAN or might become so, and the hybrid hasn't tested any other charge. The valence-band top is the perfect cell's highest level, moved by r²SCAN's step from its k-point to the true top, and the gap of 2.8 eV is HSE06's by our DFT code.", "The study in r²SCAN has these doubts. No charge more negative than +1 was calculated. The defect may rearrange again to take more carriers, so which of those are stable isn't known. The hybrid ran only on its structures, so a level beside a charge of 0 isn't settled here either.", "As the Fermi level rises through the gap, the defect's charge seems to go from +3 to +2, then +1, then 0. (+3/+2) is shallow: no deeper state of its electron was found, and a hydrogen-like model with a calculated band mass of 0.39 free-electron masses binds it by roughly 0.21 eV. (+2/+1) lies 2.64 eV above the valence-band top and 0.20 eV below the conduction-band bottom. (+1/0) is shallow: no supercell had that charge, and a hydrogen-like model with a calculated band mass of 0.39 free-electron masses binds it by roughly 0.024 eV. No negative state was found to be stable in the gap.", "Counting from the valence-band top, the study from r²SCAN's energies, in the same gap, has (+3/+1) at 2.53 eV; (+1/0) shallow, about 0.024 eV from the conduction-band bottom by a hydrogen-like model. Not all of that study's levels are settled.", "At a charge of +3, it has 4 O at 1.87 Å. At a charge of +1, it has 4 O at 2.08 to 2.10 Å and 2 Ga at 2.35 Å.", "No run was made at a charge of 0, so a deeper state there isn't ruled out. No run was made at a negative charge, since the search stops where PBEsol shows no level of the defect's own for more electrons, so such a state isn't ruled out.", "A shallow level's depth isn't the hybrid's own, since the model takes its mass and permittivity from the study in r²SCAN. HSE06 often makes so wide a gap too narrow, by a few tenths of an eV or, in the widest, by over 2 eV, so levels may lie further from one edge or both than is given, and one just inside the true gap may be missed."]}, "run_times": {"this_property": ["Our DFT code, r²SCAN single point (11 atoms, 72 k-points): 7 s on 4 vCPUs (AMD EPYC).", "Our DFT code, HSE06 single point with band energies (11 atoms, 72 k-points, bands at 1 k-point): 27 s on 16 vCPUs (AMD EPYC).", "Our DFT code, r²SCAN single point with band energies (11 atoms, 144 k-points, bands at 4 k-points): 6 s on 4 vCPUs (AMD EPYC).", "Our DFT code, r²SCAN DFPT Γ-point phonons, permittivity and Born charges with their ground state (11 atoms, 100 k-points, further k-points of its own for the field's response): 22 s on 16 vCPUs (AMD EPYC).", "pydefect, finite-size charge corrections, 17 runs: 2 to 4 s each on 4 vCPUs, summing to 43 s.", "Its runs, timed or not, include those on the perfect crystal, and the semilocal search for the defect's structures."]}}